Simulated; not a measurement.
{"material": "amorphous SiO₂/largely crystalline HfO₂ with an oxide layer of 50% Nd and 50% U, at 3.6×10¹⁴ cations/cm²", "family": "thinner and thicker dipole layers between amorphous silica and largely crystalline hafnia", "design": {"dopant": "U", "codopant": "Nd", "share": 50, "cations": 4}, "added_cations_1e14_per_cm2": {"Nd": 1.81, "U": 1.81}, "method": "Learned potentials made this structure. NEP89 quenched the two films, and PET-MAD relaxed them, and then, with every mass set to 25 u, melted the middle of the stack at 5000 K, held it at 3200 K for 4.5 ps, cooled it to 1400 K in 9 ps and then to 100 K, and relaxed it. r²SCAN in our DFT code at 500 eV (PAW, Γ point, dipole correction) then relaxed it for up to 12 steps, towards 0.12 eV/Å. Atoms tagged 0 stayed where the potentials put them, and those tagged 2 moved as one body. The undoped stacks' and crystalline oxides' values were calculated beforehand in our DFT code, with the same PAW files. A threshold shift is the vacuum step of a blank, which is the same stack with a layer of HfO₂, less this stack's. The learned potential is poor for open 4f shells, so it melted La in place of Nd, and only the DFT relaxation tells the two apart. There Nd is trivalent, with its 4f electrons held in the core, so their levels are left out of the gap. The blank's layer has as many cations as this one. What HSE06 adds to the blank is taken from a blank with eight. No cell was tested for whether bonds still join the silica to the hafnia.", "check_against_measurements": "At this dose the method failed its check. With La, Al and Y, mean shifts from the blank were 0.165 V off, where predicting no shift gives 0.166, though the three came out in the measured order. From the stack with no layer, which wasn't the check's zero, they were 0.05 V off. The measured values were interpolated or scaled from other doses, and the other elements and quantities are unchecked at this one. No measured shift was compared for Nd. No measured shift was compared for U.", "limits": "There is no silicon channel, gate metal or fixed charge, and the layer was put at the interface by hand. The potentials have no explicit long-range electrostatics. PET-MAD's energies favour large dipoles more than r²SCAN's do, so it probably exaggerates differences between layers. The slab's free faces can set its gap. The melt's height is fixed by an assumed volume for each oxide, which the added thickness mostly repeats.", "note": "This is one small glass. Its step scatters from glass to glass by 0.6 to 1.2 V, depending on the layer, so only the mean of many is a prediction. A state's shares are as our DFT code divides it among the atoms, and another division would give other shares.", "caution": "Some of these results are doubtful; see the notes after them.", "zero_of_the_shifts": "The blank only adds HfO₂ to HfO₂, which should shift nothing, yet its vacuum step lies 0.21 ± 0.05 V from that of the stack with no layer, for an unknown cause. So the zero of these shifts is unsure by about that much, and those from the blank were mostly more negative than the measured ones.", "threshold_shift_of_all_cells_V": {"mean": -0.228, "standard_error": 0.063, "cells": 125, "mean_from_the_stack_with_no_layer": -0.016}, "r2SCAN": {"vacuum_step_hafnia_less_silica_eV": -1.059, "slab_gap_eV": 1.303, "highest_filled_state_shares": {"Si": 0.01, "O": 0.94, "Hf": 0.04, "Nd": 0.0, "U": 0.0}, "lowest_empty_state_shares": {"Si": 0.0, "O": 0.12, "Hf": 0.01, "Nd": 0.0, "U": 0.88}, "threshold_shift_V": -0.748, "largest_force_left_eV_per_angstrom": 1.294, "dopants": {"Nd": {"effective_coordination_number": 6.55, "oxygen_bond_angstrom": 2.444, "share_of_its_oxygens_on_Si": 0.31, "share_of_its_oxygens_on_Hf": 0.85}, "U": {"effective_coordination_number": 4.64, "oxygen_bond_angstrom": 2.038, "share_of_its_oxygens_on_Si": 0.3, "share_of_its_oxygens_on_Hf": 0.7}}, "Si_O_Si_bridges": 41, "oxygens_on_one_Si": 14, "O_O_bonds": 0}, "structure_from_the_learned_potentials": {"cell_angstrom": [10.5, 10.5, 28.0], "elements": "Si O O Si O O Si O O O O O O O O O O O Si Si O Si O O O O Si Si O O Si O O Si Si O Si O Si Si O O O O Si Si O O O O O O O Si Si O O O Si Si Si O O Si O O O Si O O O Si O Hf Hf O Hf O O O Hf O O Hf O O O O O O Hf Hf Hf O O O O Hf O Hf Hf O O Hf Hf O O Hf O Hf Hf O Hf O Hf O Hf O O O O O Hf O O Hf O O O Hf O O O O O O O O O O O Hf O Hf Nd O O Nd U O O O O O O U O", "tags": "1101100101110010011011110110010001000101000001111001001000110110100010101112221221122122211212112222111212211222211211112211221211212112212211121111111111111", "positions_angstrom": [[4.982, 1.18, 13.483], [3.529, 6.837, 9.632], [6.627, 9.704, 5.359], [0.33, 0.844, 11.428], [9.356, 6.047, 11.558], [6.718, 4.893, 7.553], [4.509, 2.993, 8.266], [5.881, 2.931, 9.127], [7.6, 8.615, 7.651], [4.228, 2.006, 12.314], [6.899, 6.123, 12.263], [6.972, 9.754, 10.448], [5.556, 5.339, 5.216], [1.045, 4.351, 5.876], [4.092, 9.53, 9.71], [8.348, 3.036, 8.216], [1.243, 9.675, 5.49], [7.566, 4.776, 10.06], [2.679, 2.411, 12.06], [0.204, 8.68, 6.266], [4.51, 7.952, 11.738], [6.96, 10.007, 12.077], [3.037, 8.755, 16.441], [1.399, 6.012, 12.085], [4.457, 6.346, 7.335], [7.518, 0.981, 12.328], [4.572, 7.979, 10.15], [7.862, 9.688, 6.436], [9.864, 2.401, 6.179], [2.365, 3.07, 10.61], [4.021, 10.445, 8.376], [7.293, 3.114, 5.768], [2.915, 6.08, 5.242], [0.95, 3.259, 9.818], [3.371, 5.82, 8.398], [4.822, 3.277, 6.686], [7.117, 3.914, 8.797], [0.163, 9.998, 10.481], [1.555, 5.878, 6.132], [7.978, 5.158, 11.582], [3.652, 4.265, 8.815], [3.831, 10.454, 5.255], [1.917, 5.953, 7.713], [3.85, 1.557, 8.465], [6.113, 4.17, 6.214], [1.601, 5.11, 17.388], [6.041, 7.632, 9.499], [1.901, 0.946, 11.958], [5.445, 10.252, 12.781], [1.891, 1.73, 6.108], [5.171, 9.845, 7.394], [10.499, 2.113, 10.453], [8.015, 0.734, 6.924], [0.844, 2.901, 6.613], [0.327, 6.092, 10.888], [9.223, 9.119, 5.758], [2.683, 10.059, 7.54], [0.941, 3.118, 8.226], [10.39, 8.713, 9.474], [7.335, 8.592, 9.298], [2.395, 0.167, 6.053], [2.312, 3.484, 13.208], [7.65, 8.815, 12.98], [8.362, 2.306, 6.745], [0.695, 7.438, 10.065], [4.749, 7.971, 5.336], [0.517, 7.113, 5.875], [4.431, 6.442, 5.721], [8.856, 8.233, 9.713], [0.293, 8.938, 7.873], [0.432, 4.765, 9.996], [5.069, 9.499, 5.795], [2.619, 6.707, 14.272], [5.872, 2.034, 18.63], [9.086, 0.086, 17.368], [3.638, 9.051, 20.965], [4.755, 7.302, 21.254], [6.12, 0.299, 22.726], [10.222, 7.395, 19.077], [3.636, 5.556, 20.965], [4.753, 0.301, 21.251], [7.008, 3.519, 17.684], [2.3, 0.689, 17.816], [7.418, 9.045, 22.354], [3.638, 2.053, 20.963], [7.938, 5.742, 17.896], [8.888, 5.548, 20.966], [6.164, 2.045, 20.768], [8.563, 0.295, 22.776], [8.153, 7.649, 15.411], [9.045, 3.794, 17.344], [2.17, 9.049, 22.358], [6.217, 9.219, 18.595], [3.314, 3.803, 22.778], [4.991, 3.814, 19.192], [8.855, 0.04, 15.279], [8.562, 3.794, 22.775], [4.752, 3.804, 21.251], [8.567, 7.297, 22.782], [7.415, 2.045, 22.352], [3.909, 0.196, 16.588], [6.528, 5.189, 14.765], [8.155, 3.044, 15.487], [2.167, 2.052, 22.353], [6.706, 7.012, 14.017], [0.871, 3.802, 22.727], [8.889, 9.045, 20.965], [9.225, 7.207, 17.441], [4.993, 5.45, 16.858], [10.007, 7.297, 21.257], [10.003, 3.796, 21.252], [0.918, 9.04, 20.774], [7.418, 5.546, 22.354], [5.334, 7.368, 18.969], [3.628, 6.79, 16.074], [3.319, 7.304, 22.784], [8.491, 2.227, 13.512], [10.329, 8.887, 16.734], [1.848, 3.76, 18.204], [4.873, 0.283, 19.108], [6.166, 9.043, 20.77], [6.126, 7.297, 22.728], [0.947, 2.023, 18.619], [5.499, 9.595, 16.839], [6.121, 3.8, 22.726], [2.167, 5.552, 22.357], [10.468, 5.33, 16.992], [0.914, 2.045, 20.77], [9.987, 1.074, 12.785], [6.208, 3.533, 15.7], [6.165, 5.547, 20.769], [2.278, 6.536, 17.804], [0.915, 5.546, 20.772], [9.84, 3.505, 19.105], [10.304, 0.234, 19.03], [3.313, 0.303, 22.776], [8.887, 2.044, 20.962], [4.964, 7.625, 14.699], [0.876, 7.296, 22.733], [0.872, 0.301, 22.727], [10.344, 3.971, 14.118], [6.018, 5.465, 18.557], [8.056, 8.764, 18.001], [10.003, 0.296, 21.252], [1.585, 8.799, 18.496], [2.349, 4.938, 15.937], [6.086, 2.134, 14.201], [3.272, 8.865, 13.289], [1.238, 5.198, 13.999], [10.381, 6.97, 14.344], [4.959, 2.034, 16.814], [3.906, 0.554, 14.58], [0.85, 9.381, 13.809], [10.047, 1.965, 17.097], [7.411, 0.73, 18.282], [9.659, 8.822, 14.467], [8.203, 3.77, 12.4]]}, "structure_after_r2SCAN": {"cell_angstrom": [10.5, 10.5, 28.0], "elements": "Si O O Si O O Si O O O O O O O O O O O Si Si O Si O O O O Si Si O O Si O O Si Si O Si O Si Si O O O O Si Si O O O O O O O Si Si O O O Si Si Si O O Si O O O Si O O O Si O Hf Hf O Hf O O O Hf O O Hf O O O O O O Hf Hf Hf O O O O Hf O Hf Hf O O Hf Hf O O Hf O Hf Hf O Hf O Hf O Hf O O O O O Hf O O Hf O O O Hf O O O O O O O O O O O Hf O Hf Nd O O Nd U O O O O O O U O", "tags": "1101100101110010011011110110010001000101000001111001001000110110100010101112221221122122211212112222111212211222211211112211221211212112212211121111111111111", "positions_angstrom": [[4.759, 1.58, 13.096], [3.572, 6.816, 9.672], [6.627, 9.704, 5.359], [0.245, 0.98, 11.252], [9.024, 6.376, 11.542], [6.718, 4.893, 7.553], [4.509, 2.993, 8.266], [5.875, 2.947, 9.14], [7.6, 8.615, 7.651], [3.938, 2.561, 12.1], [6.48, 5.991, 11.852], [6.733, 10.138, 9.972], [5.556, 5.339, 5.216], [1.045, 4.351, 5.876], [4.035, 9.494, 9.707], [8.348, 3.036, 8.216], [1.243, 9.675, 5.49], [7.676, 4.778, 9.973], [2.349, 2.814, 12.034], [0.204, 8.68, 6.266], [4.656, 8.015, 11.808], [6.679, 10.366, 11.592], [3.021, 9.098, 15.966], [0.961, 5.994, 12.166], [4.457, 6.346, 7.335], [7.363, 1.278, 11.848], [4.594, 7.983, 10.187], [7.862, 9.688, 6.436], [9.864, 2.401, 6.179], [1.973, 3.575, 10.661], [4.021, 10.445, 8.376], [7.293, 3.114, 5.768], [2.915, 6.08, 5.242], [0.637, 3.492, 9.752], [3.371, 5.82, 8.398], [4.822, 3.277, 6.686], [7.117, 3.914, 8.797], [0.308, 10.174, 10.278], [1.555, 5.878, 6.132], [7.837, 5.218, 11.506], [3.652, 4.265, 8.815], [3.831, 10.454, 5.255], [1.917, 5.953, 7.713], [3.85, 1.557, 8.465], [6.113, 4.17, 6.214], [1.71, 5.451, 17.344], [6.088, 7.715, 9.571], [1.739, 1.288, 11.853], [5.179, 10.7, 12.266], [1.891, 1.73, 6.108], [5.171, 9.845, 7.394], [10.253, 2.281, 10.409], [8.015, 0.734, 6.924], [0.844, 2.901, 6.613], [0.014, 6.217, 10.883], [9.223, 9.119, 5.758], [2.683, 10.059, 7.54], [0.941, 3.118, 8.226], [10.365, 8.839, 9.451], [7.278, 8.758, 9.233], [2.395, 0.167, 6.053], [1.83, 3.647, 13.319], [7.346, 9.097, 12.363], [8.362, 2.306, 6.745], [0.563, 7.543, 10.129], [4.749, 7.971, 5.336], [0.517, 7.113, 5.875], [4.431, 6.442, 5.721], [8.799, 8.594, 9.791], [0.293, 8.938, 7.873], [-0.018, 4.963, 9.859], [5.069, 9.499, 5.795], [2.434, 7.0, 14.179], [5.933, 2.383, 18.024], [9.017, 0.423, 16.782], [3.57, 9.336, 20.308], [4.687, 7.588, 20.597], [6.052, 0.585, 22.07], [10.212, 7.778, 18.378], [3.568, 5.842, 20.309], [4.685, 0.587, 20.594], [7.077, 3.879, 17.161], [2.244, 0.975, 17.337], [7.35, 9.33, 21.698], [3.57, 2.339, 20.307], [7.99, 6.087, 17.103], [8.82, 5.834, 20.309], [6.096, 2.331, 20.111], [8.494, 0.581, 22.12], [7.966, 8.225, 14.63], [9.148, 4.113, 16.568], [2.102, 9.335, 21.702], [6.258, 9.509, 17.931], [3.246, 4.089, 22.121], [5.008, 4.131, 18.57], [8.572, 0.413, 14.716], [8.494, 4.079, 22.119], [4.684, 4.09, 20.595], [8.499, 7.583, 22.126], [7.347, 2.33, 21.696], [3.935, 0.574, 16.255], [6.73, 5.646, 14.343], [7.952, 3.117, 15.077], [2.099, 2.337, 21.697], [6.384, 7.333, 13.291], [0.803, 4.088, 22.071], [8.821, 9.33, 20.308], [9.314, 7.484, 16.689], [5.05, 5.602, 16.292], [9.938, 7.582, 20.6], [9.934, 4.082, 20.596], [0.85, 9.326, 20.118], [7.35, 5.832, 21.698], [5.345, 7.633, 18.203], [3.662, 7.052, 15.889], [3.251, 7.59, 22.128], [8.297, 2.16, 13.288], [10.282, 9.388, 16.008], [1.96, 4.04, 18.05], [4.823, 0.593, 18.408], [6.098, 9.329, 20.114], [6.058, 7.583, 22.071], [0.886, 2.337, 18.031], [5.518, 9.908, 16.198], [6.053, 4.086, 22.069], [2.099, 5.838, 21.701], [10.672, 5.685, 16.815], [0.846, 2.331, 20.113], [9.802, 0.86, 12.572], [6.146, 3.968, 15.17], [6.097, 5.833, 20.113], [2.432, 6.895, 17.646], [0.847, 5.831, 20.115], [9.795, 3.76, 18.415], [10.247, 0.526, 18.432], [3.245, 0.589, 22.12], [8.819, 2.33, 20.305], [4.856, 7.827, 14.424], [0.808, 7.582, 22.076], [0.804, 0.587, 22.07], [10.072, 4.367, 14.713], [6.148, 5.721, 17.962], [8.062, 9.044, 17.281], [9.935, 0.582, 20.596], [1.457, 9.205, 17.874], [2.45, 5.221, 15.842], [5.938, 2.496, 13.722], [3.244, 9.13, 13.307], [1.027, 5.507, 14.195], [10.199, 7.11, 14.773], [4.933, 2.389, 16.277], [3.766, 0.867, 14.206], [0.728, 9.184, 13.19], [10.072, 2.207, 16.458], [7.385, 0.968, 17.784], [9.497, 9.144, 13.879], [8.326, 3.938, 12.365]]}, "notes_on_the_results": {"known_limit": "Where our DFT code holds a lanthanide's 4f shell in the core, it uses pslibrary's PAW files with an added f projector. That projector was set by agreement with VASP, so a repeat in VASP isn't wholly independent. "}, "run_times": ["melt and quench of 2 cells with the learned potential PET-MAD, 64 runs (157 atoms): 1,991 to 5,179 s each on 4 vCPUs (AMD EPYC, Intel Xeon).", "r²SCAN relaxation in our DFT code, 126 runs (157 atoms): 367 to 2,082 s each on 16 vCPUs (AMD EPYC, Intel Xeon).", "HSE06 single point in our DFT code, 4 runs (157 atoms): 545 to 947 s each on 16 vCPUs (AMD EPYC)."]}